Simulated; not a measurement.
{"material": "amorphous Ge₄₄Si₂₁Te₂₃Se₁₂", "nominal_atomic_percent": {"Ge": 44.0, "Se": 12.0, "Si": 21.0, "Te": 23.0}, "how_its_cells_were_made": "A learned potential (a NEP) cooled 6 melts of about 100 atoms (starting temperature 1200 K) at 0.7 K/ps, under 0.3 GPa, and another, PET-MAD, annealed them. VASP, in r²SCAN+rVV10 without spin, then relaxed each glass's atoms and volume at 0 K. The melts were cooled under a load, which was chosen to bring six trial glasses near their measured densities. So fast a quench leaves more disorder than a real glass has, and the composition may really crystallise or unmix.", "cell": "Number 2 of 6. One cell's values scatter about the glass's.", "atoms_in_the_cell": {"Ge": 44, "Se": 12, "Si": 21, "Te": 23}, "structure": {"method": "A learned potential's quench, last relaxed in r²SCAN+rVV10 by our DFT code.", "cubic_cell_side_angstrom": 13.981, "positions_angstrom": {"Ge": [[1.42, 2.16, 8.74], [10.61, 6.64, 13.25], [6.0, 11.33, 1.73], [10.43, 12.05, 7.18], [2.79, 5.9, 3.45], [7.58, 7.93, 2.49], [13.28, 1.06, 9.72], [13.04, 12.62, 3.14], [8.9, 12.83, 3.84], [3.63, 3.43, 0.91], [5.8, 3.26, 2.21], [7.46, 10.15, 6.83], [9.22, 1.2, 8.95], [5.1, 8.6, 9.74], [11.43, 9.16, 2.54], [5.0, 11.12, 9.63], [2.86, 12.43, 9.51], [5.97, 0.93, 3.01], [0.1, 2.46, 3.3], [13.41, 2.62, 13.39], [11.89, 5.61, 1.16], [4.32, 1.5, 11.64], [1.41, 5.94, 12.95], [1.0, 0.18, 3.07], [4.77, 11.14, 13.6], [1.58, 4.04, 2.16], [4.51, 9.09, 12.26], [2.66, 13.58, 1.35], [7.46, 2.47, 7.84], [4.29, 8.86, 4.93], [5.12, 1.59, 7.74], [4.53, 12.97, 2.82], [2.1, 9.19, 11.63], [8.47, 12.08, 1.46], [5.79, 13.61, 6.44], [5.35, 9.13, 2.7], [4.34, 3.9, 11.14], [1.17, 9.73, 1.44], [5.3, 6.91, 13.22], [3.37, 0.86, 9.46], [0.66, 8.26, 13.37], [11.14, 0.01, 3.95], [9.82, 1.85, 11.25], [1.9, 0.05, 5.34]], "Se": [[7.03, 6.76, 11.46], [12.42, 8.14, 12.49], [8.22, 2.5, 5.54], [0.04, 3.35, 5.52], [12.83, 8.89, 8.07], [10.08, 13.74, 12.39], [12.22, 0.94, 0.61], [2.24, 7.6, 5.02], [11.37, 10.97, 10.82], [7.79, 10.77, 11.82], [1.23, 1.47, 12.34], [0.45, 12.37, 8.6]], "Si": [[3.94, 12.78, 5.15], [6.69, 4.64, 10.76], [3.07, 1.39, 13.75], [0.11, 12.83, 6.39], [3.9, 3.29, 6.42], [11.17, 10.34, 8.66], [8.75, 12.85, 8.73], [2.44, 11.53, 0.14], [11.18, 7.95, 6.75], [11.81, 2.0, 2.64], [6.61, 12.06, 8.08], [9.4, 12.15, 10.88], [1.84, 2.21, 6.35], [2.44, 4.17, 9.61], [0.03, 4.67, 0.47], [3.69, 5.09, 13.11], [11.89, 13.73, 6.27], [9.22, 11.0, 5.39], [7.37, 0.46, 4.85], [5.85, 12.09, 11.67], [10.41, 9.08, 4.78]], "Te": [[9.53, 8.75, 0.74], [10.23, 3.9, 2.38], [7.74, 4.92, 8.5], [12.64, 11.12, 1.04], [6.06, 7.92, 6.59], [11.51, 1.87, 7.69], [3.26, 10.73, 6.39], [8.22, 3.56, 12.48], [6.68, 0.49, 11.43], [13.56, 10.81, 4.96], [3.41, 5.43, 7.67], [4.99, 4.62, 4.44], [12.08, 3.32, 11.18], [2.41, 8.48, 9.18], [9.1, 6.94, 4.4], [11.35, 5.58, 6.53], [6.87, 5.87, 1.13], [13.14, 7.23, 2.79], [3.51, 7.63, 1.52], [1.41, 11.8, 11.77], [9.15, 8.72, 8.42], [7.66, 0.58, 1.03], [0.52, 5.55, 10.53]]}}, "density": {"method": "The volume that VASP's r²SCAN+rVV10 gave after the learned potential's quench.", "known_error": "It was about 4% under the measured density in 32 chalcogenide glasses and films.", "g_per_cm3": 4.66}, "thermal_conductivity": {"method": "Calculated by the harmonic theory of Allen and Feldman, in r²SCAN+rVV10 without spin, by our plane-wave PAW DFT code. That relaxed the cell's atoms again at its volume, to 0.003 eV/Å, and found its force constants by perturbation theory, at 300 eV and Γ. They were interpolated to 4×4×4 wavevectors, with the long-ranged forces of the Born charges. A mode's diffusivity sums its couplings to the others by the heat flux, and we gave that sum's delta function a Gaussian's standard deviation of 0.5 meV, which is four spacings of the lower half of the modes. The modes have Bose–Einstein statistics, and the structure is frozen at every temperature. Anharmonicity, the long free paths of sound waves, any electrons' heat and a film's interfaces are left out.", "known_error": "It usually reads low, and it failed its check on changes. For about 35 chalcogenide glasses and films at room temperature, it gave a median of about 0.75 of the measured value, and 0.6 to 1.15 for eight in ten. Most bulk selenides read about 0.7, as did Ge₂Sb₂Te₅, the best-measured film, while one laboratory's films and two Te-rich glasses mostly read high. It followed the changes among bulk Ge–Ga–Se glasses, but among like tellurides it did worse than assuming none. Other temperatures are unchecked, and many such glasses soften or crystallise below 600 K.", "at_300_k_w_per_m_k": 0.186, "along_x_y_and_z_at_300_k_w_per_m_k": [0.187, 0.178, 0.193], "by_temperature_w_per_m_k": {"100 K": 0.162, "150 K": 0.176, "200 K": 0.181, "250 K": 0.184, "300 K": 0.186, "400 K": 0.188, "500 K": 0.189, "600 K": 0.189}}, "dielectric_response": {"method": "Perturbation theory in r²SCAN+rVV10 by our DFT code, on one shifted k-point, with the ions' part from the harmonic modes at Γ. One soft mode can dominate that part in a cell.", "known_error": "These weren't checked against measurements, and defect levels in a quenched cell's gap can inflate them. In 99 chalcogenide cells the electronic constant was a median 6% above that of a method in VASP, and the static one 9%. In this cell, the program warned that the k-points may be too few for this response.", "electronic_dielectric_constant": 14.4, "static_dielectric_constant": 18.9, "mean_born_charges_e": {"Ge": 0.75, "Se": -1.94, "Si": 0.94, "Te": -1.28}}, "run_times": ["r²SCAN+rVV10 relaxation, perturbation theory with a field and Allen–Feldman sums in our DFT code (100 atoms): 768 s on 16 vCPUs (AMD EPYC)."]}